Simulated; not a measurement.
{"material": "amorphous SiO₂/largely crystalline HfO₂ with an oxide layer of 75% Tc and 25% Nb", "family": "dipole layers between amorphous silica and largely crystalline hafnia", "design": {"dopant": "Nb", "codopant": "Tc", "share": 75}, "added_cations_1e14_per_cm2": {"Nb": 1.81, "Tc": 5.44}, "method": "Learned potentials made this structure. NEP89 quenched the two films, and PET-MAD relaxed them, and then, with every mass set to 25 u, melted the middle of the stack at 5000 K, held it at 3200 K for 4.5 ps, cooled it to 1400 K in 9 ps and then to 100 K, and relaxed it. r²SCAN at 500 eV (PAW, Γ point, dipole correction) then relaxed it for up to 12 steps, towards 0.12 eV/Å. Atoms tagged 0 stayed where the potentials put them, and those tagged 2 moved as one body. The undoped stacks' and crystalline oxides' values were calculated beforehand in the DFT code, with the same PAW files. A threshold shift is the vacuum step of a blank, which is the same stack with a layer of HfO₂, less this stack's. In trials with Tc alone, no chain of bonds joined the silica to the hafnia in 8 of 11 cells. The shift of such a cell is that of two separate faces with the oxide between them, and not of a bonded gate stack.", "check_against_measurements": "This method missed its check: for six elements, differences between mean shifts were 0.32 V off, where 0.25 was allowed and predicting no change gives 0.44. That supports a large change's direction, and not its size. The other quantities are unchecked. No measured shift was compared for Nb. No measured shift was compared for Tc.", "limits": "There is no silicon channel, gate metal or fixed charge, and the layer was put at the interface by hand. The potentials have no explicit long-range electrostatics. PET-MAD's energies favour large dipoles more than r²SCAN's do, so it probably exaggerates differences between layers. The slab's free faces can set its gap. The melt's height is fixed by an assumed volume for each oxide, which the added thickness mostly repeats.", "note": "This is one small glass. Its step scatters from glass to glass by 0.6 to 1.2 V, depending on the layer, so only the mean of many is a prediction. A state's shares are as the DFT code divides it among the atoms, and another division would give other shares.", "zero_of_the_shifts": "The blank only adds HfO₂ to HfO₂, which should shift nothing, yet its vacuum step lies 0.26 ± 0.05 V from that of the stack with no layer, for an unknown cause. So the zero of these shifts is unsure by about that much, and those from the blank were mostly more negative than the measured ones.", "r2SCAN": {"vacuum_step_hafnia_less_silica_eV": -2.681, "slab_gap_eV": 1.583, "highest_filled_state_shares": {"Si": 0.03, "O": 0.97, "Hf": 0.0, "Tc": 0.0, "Nb": 0.0}, "lowest_empty_state_shares": {"Si": 0.0, "O": 0.48, "Hf": 0.02, "Tc": 0.49, "Nb": 0.0}, "threshold_shift_V": 1.288, "largest_force_left_eV_per_angstrom": 0.395, "dopants": {"Nb": {"effective_coordination_number": 5.48, "oxygen_bond_angstrom": 1.966, "share_of_its_oxygens_on_Si": 0.0, "share_of_its_oxygens_on_Hf": 0.58}, "Tc": {"effective_coordination_number": 3.86, "oxygen_bond_angstrom": 1.724, "share_of_its_oxygens_on_Si": 0.04, "share_of_its_oxygens_on_Hf": 0.32}}, "Si_O_Si_bridges": 46, "oxygens_on_one_Si": 4, "O_O_bonds": 0}, "structure_from_the_learned_potentials": {"cell_angstrom": [10.5, 10.5, 32.0], "elements": "Si O O O O O O O O O Si Si O Si O O O O O Si O O Si Si Si O O Si O O O O O Si Si Si Si O O O Si O Si O O Si O Si O O O O O O O Si Si O O Si O Si Si O O Si O O O O O Si Hf Hf O Hf Hf O O O Hf O Hf O O O O O O O O O O O Hf Hf O O O O O O O O O O O Hf O O O Hf O Hf Hf O Hf O O Hf O Hf Hf O O Hf O O Hf O O Hf Hf O Hf O O O Hf O Hf O O Hf O O O O Tc Nb O O O O O O O O O O Tc O O O O Tc O O O O O Tc Tc Tc O O O Nb", "tags": "0100100000001111101000011001101000111101010101101010101100100110000111101112121222122222222111221122211212211212121112121222111221112121111212211111111111111111111111111111111111", "positions_angstrom": [[1.001, 0.464, 6.384], [0.13, 1.141, 10.216], [0.733, 9.462, 5.757], [10.414, 1.648, 6.042], [2.82, 7.509, 10.619], [9.079, 9.995, 8.721], [3.467, 5.588, 7.596], [7.79, 6.24, 5.396], [2.524, 7.428, 5.771], [0.857, 7.606, 7.709], [3.625, 1.691, 6.848], [9.263, 5.832, 5.979], [10.266, 10.023, 12.661], [3.638, 8.801, 11.215], [5.396, 4.242, 11.272], [5.489, 2.203, 12.945], [6.948, 6.476, 11.825], [1.061, 4.887, 7.946], [2.478, 9.613, 12.071], [0.24, 6.236, 8.339], [2.949, 3.075, 7.334], [9.174, 3.035, 8.075], [0.988, 7.881, 6.106], [6.904, 4.879, 11.431], [2.09, 3.933, 11.155], [4.939, 6.402, 5.448], [7.831, 2.153, 6.018], [9.939, 2.366, 10.958], [0.416, 6.37, 9.938], [4.55, 7.909, 7.528], [4.929, 1.8, 10.356], [6.599, 3.22, 8.075], [0.977, 0.293, 7.99], [2.572, 4.368, 8.208], [9.676, 0.799, 13.469], [0.069, 10.38, 9.25], [1.483, 6.709, 11.134], [7.306, 8.936, 10.577], [10.41, 6.859, 5.386], [5.002, 8.322, 12.004], [3.802, 6.824, 6.563], [8.43, 2.458, 10.337], [9.294, 2.764, 6.452], [7.63, 4.738, 9.94], [5.089, 1.95, 6.18], [6.266, 7.762, 11.118], [2.857, 4.134, 9.742], [7.906, 3.385, 9.053], [0.547, 3.534, 10.826], [3.947, 0.714, 8.081], [8.137, 0.854, 13.909], [9.305, 6.053, 7.603], [0.612, 9.227, 10.229], [6.349, 5.993, 7.558], [1.966, 5.365, 11.885], [4.732, 2.787, 11.648], [7.565, 9.588, 9.052], [6.233, 4.165, 5.621], [0.743, 7.647, 12.225], [6.339, 5.727, 5.951], [6.504, 0.295, 8.826], [4.935, 0.537, 9.352], [0.889, 9.212, 11.847], [2.498, 0.951, 5.936], [7.126, 8.416, 8.033], [6.422, 2.822, 6.489], [9.533, 4.225, 5.726], [7.586, 4.078, 12.657], [5.584, 7.121, 9.795], [3.112, 2.952, 11.94], [4.27, 9.756, 10.075], [5.906, 7.376, 8.263], [1.733, 2.913, 22.505], [8.728, 2.645, 22.538], [5.502, 2.858, 18.198], [8.818, 7.057, 26.185], [5.335, 8.02, 22.451], [1.815, 8.311, 24.601], [3.562, 9.442, 22.801], [1.818, 0.337, 24.796], [3.567, 9.724, 25.085], [5.317, 8.312, 24.603], [6.84, 5.435, 20.954], [0.07, 5.907, 26.609], [3.567, 3.1, 26.556], [8.818, 5.585, 24.799], [0.067, 8.347, 26.558], [5.316, 3.061, 24.599], [7.063, 3.099, 26.555], [7.067, 8.35, 26.56], [3.569, 0.66, 26.609], [8.489, 2.93, 18.087], [3.674, 0.887, 19.21], [3.553, 3.937, 22.94], [3.568, 4.472, 25.084], [0.067, 9.722, 25.087], [4.798, 1.27, 21.633], [0.393, 8.575, 18.497], [0.068, 3.099, 26.554], [7.066, 0.66, 26.614], [1.818, 3.062, 24.6], [7.111, 9.412, 22.838], [0.051, 4.192, 22.93], [3.568, 5.91, 26.612], [1.706, 6.624, 20.986], [8.816, 8.312, 24.603], [5.319, 0.336, 24.795], [0.242, 0.207, 21.42], [0.109, 1.693, 22.798], [5.316, 5.586, 24.796], [3.565, 6.85, 22.683], [7.067, 9.722, 25.089], [5.659, 7.776, 18.116], [1.819, 7.057, 26.183], [7.148, 2.627, 13.951], [0.013, 6.831, 22.753], [6.748, 0.414, 21.448], [8.816, 0.335, 24.8], [0.094, 8.664, 15.659], [5.318, 1.807, 26.183], [8.766, 6.387, 20.941], [8.817, 1.808, 26.184], [5.317, 7.057, 26.185], [7.066, 5.911, 26.609], [1.768, 9.35, 20.992], [5.434, 2.984, 22.502], [2.17, 1.209, 21.46], [0.068, 0.66, 26.61], [1.818, 1.809, 26.183], [9.444, 8.812, 20.697], [0.062, 9.4, 22.971], [1.774, 7.959, 22.512], [7.066, 4.473, 25.084], [3.233, 7.734, 16.843], [0.068, 4.473, 25.084], [7.144, 4.233, 22.805], [7.026, 6.894, 22.651], [9.433, 0.109, 17.216], [8.795, 7.892, 22.508], [1.82, 5.587, 24.793], [0.111, 5.348, 21.201], [3.563, 8.351, 26.555], [8.816, 3.061, 24.601], [3.5, 5.507, 21.093], [3.203, 2.306, 16.763], [6.95, 1.648, 23.067], [1.712, 10.48, 17.0], [5.34, 9.454, 20.928], [4.018, 7.493, 18.296], [6.453, 4.516, 17.232], [5.164, 0.416, 16.857], [7.001, 5.059, 19.01], [8.774, 0.76, 21.56], [7.531, 0.67, 19.333], [10.208, 1.298, 19.545], [1.839, 4.137, 20.935], [5.13, 4.223, 20.961], [10.395, 6.042, 19.116], [9.099, 3.363, 14.898], [9.853, 5.96, 14.218], [9.481, 4.943, 15.49], [7.224, 2.55, 20.773], [3.494, 5.963, 19.07], [5.074, 5.49, 16.894], [8.36, 7.715, 18.236], [8.616, 2.05, 19.506], [6.532, 3.26, 15.717], [0.29, 4.852, 16.535], [8.011, 5.489, 16.355], [3.46, 8.779, 19.369], [0.166, 0.888, 14.785], [9.698, 7.645, 19.219], [0.238, 10.242, 16.212], [4.372, 1.607, 17.727], [9.406, 3.498, 20.725], [9.882, 2.102, 12.543], [5.292, 6.725, 20.851], [3.516, 10.298, 20.89]]}, "structure_after_r2SCAN": {"cell_angstrom": [10.5, 10.5, 32.0], "elements": "Si O O O O O O O O O Si Si O Si O O O O O Si O O Si Si Si O O Si O O O O O Si Si Si Si O O O Si O Si O O Si O Si O O O O O O O Si Si O O Si O Si Si O O Si O O O O O Si Hf Hf O Hf Hf O O O Hf O Hf O O O O O O O O O O O Hf Hf O O O O O O O O O O O Hf O O O Hf O Hf Hf O Hf O O Hf O Hf Hf O O Hf O O Hf O O Hf Hf O Hf O O O Hf O Hf O O Hf O O O O Tc Nb O O O O O O O O O O Tc O O O O Tc O O O O O Tc Tc Tc O O O Nb", "tags": "0100100000001111101000011001101000111101010101101010101100100110000111101112121222122222222111221122211212211212121112121222111221112121111212211111111111111111111111111111111111", "positions_angstrom": [[1.001, 0.464, 6.384], [0.126, 1.15, 10.21], [0.733, 9.462, 5.757], [10.414, 1.648, 6.042], [2.834, 7.506, 10.622], [9.079, 9.995, 8.721], [3.467, 5.588, 7.596], [7.79, 6.24, 5.396], [2.524, 7.428, 5.771], [0.857, 7.606, 7.709], [3.625, 1.691, 6.848], [9.263, 5.832, 5.979], [10.323, 10.043, 12.683], [3.659, 8.796, 11.205], [5.392, 4.243, 11.254], [5.489, 2.195, 12.914], [6.942, 6.471, 11.828], [1.061, 4.887, 7.946], [2.508, 9.622, 12.056], [0.24, 6.236, 8.339], [2.949, 3.075, 7.334], [9.174, 3.035, 8.075], [0.988, 7.881, 6.106], [6.897, 4.887, 11.404], [2.092, 3.944, 11.149], [4.939, 6.402, 5.448], [7.831, 2.153, 6.018], [9.946, 2.378, 10.948], [0.416, 6.382, 9.941], [4.55, 7.909, 7.528], [4.917, 1.792, 10.347], [6.599, 3.22, 8.075], [0.977, 0.293, 7.99], [2.572, 4.368, 8.208], [9.708, 0.815, 13.464], [0.068, 10.386, 9.246], [1.489, 6.715, 11.13], [7.318, 8.936, 10.577], [10.41, 6.859, 5.386], [5.016, 8.328, 12.007], [3.802, 6.824, 6.563], [8.429, 2.465, 10.345], [9.294, 2.764, 6.452], [7.635, 4.744, 9.929], [5.089, 1.95, 6.18], [6.278, 7.767, 11.119], [2.864, 4.139, 9.744], [7.906, 3.385, 9.053], [0.55, 3.548, 10.822], [3.947, 0.714, 8.081], [8.165, 0.852, 13.89], [9.305, 6.053, 7.603], [0.623, 9.244, 10.233], [6.349, 5.993, 7.558], [1.968, 5.372, 11.886], [4.724, 2.79, 11.62], [7.565, 9.588, 9.052], [6.233, 4.165, 5.621], [0.764, 7.66, 12.226], [6.339, 5.727, 5.951], [6.504, 0.295, 8.826], [4.936, 0.53, 9.341], [0.922, 9.222, 11.842], [2.498, 0.951, 5.936], [7.126, 8.416, 8.033], [6.422, 2.822, 6.489], [9.533, 4.225, 5.726], [7.582, 4.067, 12.622], [5.594, 7.124, 9.8], [3.113, 2.964, 11.941], [4.292, 9.737, 10.057], [5.906, 7.376, 8.263], [1.565, 2.602, 22.33], [8.536, 2.309, 22.383], [5.17, 2.834, 17.968], [8.636, 6.699, 26.025], [5.153, 7.711, 22.286], [1.632, 7.953, 24.441], [3.377, 9.116, 22.639], [1.635, -0.021, 24.636], [3.384, 9.366, 24.925], [5.134, 7.954, 24.443], [6.662, 5.143, 20.86], [-0.112, 5.549, 26.449], [3.384, 2.742, 26.396], [8.635, 5.227, 24.639], [-0.115, 7.989, 26.398], [5.133, 2.703, 24.44], [6.881, 2.741, 26.395], [6.884, 7.992, 26.4], [3.386, 0.302, 26.449], [8.294, 2.614, 17.97], [3.638, 0.681, 19.078], [3.372, 3.541, 22.816], [3.385, 4.114, 24.924], [-0.115, 9.364, 24.927], [4.61, 0.945, 21.511], [0.347, 8.199, 18.305], [-0.115, 2.741, 26.394], [6.884, 0.302, 26.454], [1.635, 2.704, 24.44], [6.945, 9.09, 22.664], [-0.127, 3.864, 22.764], [3.385, 5.552, 26.452], [1.48, 6.354, 20.781], [8.634, 7.954, 24.443], [5.137, -0.022, 24.635], [0.067, -0.099, 21.236], [-0.066, 1.372, 22.613], [5.134, 5.228, 24.636], [3.375, 6.53, 22.458], [6.884, 9.364, 24.929], [5.633, 7.748, 18.127], [1.636, 6.699, 26.023], [7.149, 2.609, 13.88], [-0.159, 6.506, 22.61], [6.562, 0.106, 21.286], [8.634, -0.023, 24.64], [0.49, 8.632, 15.427], [5.135, 1.449, 26.023], [8.586, 6.09, 20.809], [8.634, 1.45, 26.024], [5.134, 6.699, 26.025], [6.883, 5.553, 26.449], [1.61, 9.052, 20.827], [5.244, 2.659, 22.341], [1.991, 0.918, 21.253], [-0.115, 0.302, 26.45], [1.636, 1.451, 26.023], [9.343, 8.495, 20.527], [-0.119, 9.08, 22.805], [1.596, 7.654, 22.34], [6.883, 4.115, 24.924], [3.364, 7.692, 16.598], [-0.114, 4.115, 24.924], [6.968, 3.909, 22.67], [6.848, 6.581, 22.526], [9.309, -0.35, 16.973], [8.634, 7.579, 22.342], [1.637, 5.229, 24.633], [-0.076, 5.043, 21.046], [3.381, 7.993, 26.395], [8.634, 2.703, 24.441], [3.314, 5.266, 20.807], [2.54, 2.58, 17.183], [6.775, 1.312, 22.925], [1.57, 10.508, 17.167], [5.155, 9.152, 20.779], [4.015, 7.33, 18.085], [6.339, 4.459, 17.128], [4.384, 0.738, 16.336], [6.891, 4.788, 18.929], [8.593, 0.461, 21.359], [7.297, 0.383, 19.174], [10.029, 0.958, 19.362], [1.672, 3.86, 20.778], [4.926, 3.958, 20.841], [10.157, 5.678, 18.954], [9.088, 3.447, 14.834], [9.314, 6.121, 13.988], [9.332, 5.095, 15.311], [7.009, 2.246, 20.656], [3.353, 5.816, 18.852], [5.013, 5.557, 16.856], [8.285, 7.516, 18.061], [8.43, 1.722, 19.377], [6.466, 3.262, 15.626], [0.298, 5.258, 16.122], [7.941, 5.452, 16.384], [3.309, 8.563, 19.17], [0.161, 0.898, 14.83], [9.61, 7.343, 19.042], [0.274, 10.13, 16.146], [3.898, 1.698, 17.609], [9.198, 3.172, 20.562], [9.912, 2.117, 12.543], [5.146, 6.452, 20.676], [3.348, 10.005, 20.678]]}, "run_times": ["melt and quench of 2 cells with the learned potential PET-MAD, 64 runs (178 atoms): 2,289 to 5,426 s each on 4 vCPUs (AMD EPYC, Intel Xeon).", "r²SCAN relaxation, 127 runs (178 atoms): 216 to 880 s each on 16 vCPUs (AMD EPYC, Intel Xeon).", "HSE06 single point, 4 runs (178 atoms): 954 to 1,669 s each on 16 vCPUs (AMD EPYC, Intel Xeon)."]}